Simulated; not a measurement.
{"series": "TaCp2* → Ta(cyclo[CCHCHCHCH])(Cp)* + H* (Cp is cyclopentadienyl, C5H5), on the clean faces of conductors", "what_changes": "the face", "about": "These values are gathered from the members' own records, and the series may have further members that aren't given here. A pair of members is compared in the methods that have both. The methods disagree on it if two put it in opposite orders, each by more than any stated margin, and it's otherwise too close to tell if one is within that margin. Signs are counted likewise. A percentage is null where the mean size is within the margin. Agreement between methods doesn't show that they're right.", "quantities": [{"quantity": "the reaction's energy, in eV", "methods_and_checks": ["Plane-wave PAW DFT. rev-vdW-DF2 made the structures and vibrations, from starts that learned potentials proposed, and r²SCAN+rVV10, optB88-vdW and RPBE are single points on those structures. optB88-vdW is close kin to rev-vdW-DF2, so their agreement shows little, and RPBE has no dispersion, so it binds large fragments too weakly. A star marks what is adsorbed. Each fragment is alone in its cell on a clean face, where a film that grows is crowded and rough. Energies are electronic, with no zero-point energy unless they say so. Against 9 binding energies of H, O and small molecules on Ru, Rh and Ir, derived from measurements, the mean absolute error was 0.33 eV (29% of the mean size) in rev-vdW-DF2, 0.49 (43%) in r²SCAN+rVV10, 0.33 (29%) in optB88-vdW and 0.29 (25%) in RPBE. In rev-vdW-DF2, all of them were too strong. RPBE's error is mostly that of NH₃ and two alkanes, which it binds too weakly or not at all. In rev-vdW-DF2, 7 differences between them of over 0.2 eV (0.61 on average) were 25% off, and 100% had the right sign. So rev-vdW-DF2 missed our pass mark (0.2 eV and 25%, with differences under 50% off and 85% right in sign). Trends between faces are barely tested. No measured case had a halogen, a precursor or a large ligand, or was on Mo or a compound. In all 26 whole reactions that were checked against tabulated enthalpies (of metal halides, carbonyls and RuO₄), all four methods put the way from the gaseous precursor to the film too far uphill, by a mean 1.6 to 1.9 eV a molecule (47% to 57% of the mean size). Their spread doesn't show this error, and how it's shared among the steps is unknown."], "members": [{"member": "TaSi₂(10-12)", "note": "Ta(cyclo[CCHCHCHCH])(Cp)* has a ring that lies on the slab, and holds its Ta by only one carbon, so it's well on the way to splitting.", "rev-vdW-DF2": -0.97, "r²SCAN+rVV10": -1.13, "optB88-vdW": -0.87, "RPBE": -0.77}, {"member": "ε-TaN(10-11)", "note": "Ta(cyclo[CCHCHCHCH])(Cp)* has a ring that lies on the slab, and holds its Ta by only one carbon, so it's well on the way to splitting.", "rev-vdW-DF2": -1.16, "r²SCAN+rVV10": -1.25, "optB88-vdW": -1.2, "RPBE": -1.03}], "agreement": {"margin": 0.05, "all methods but RPBE": {"on_each_member's_sign": {"agree": 2, "disagree": 0}, "on_each_pair's_order": {"agree": 1, "disagree": 0}}, "all methods": {"on_each_member's_sign": {"agree": 2, "disagree": 0}, "on_each_pair's_order": {"agree": 1, "disagree": 0}}, "r²SCAN+rVV10 against rev-vdW-DF2": {"on_each_member's_sign": {"agree": 2, "disagree": 0}, "on_each_pair's_order": {"agree": 1, "disagree": 0}, "mean_difference": -0.125, "mean_absolute_difference_as_percent_of_the_mean_size": 11.7, "mean_absolute_difference_in_changes_between_members_as_percent_of_their_mean_size": 36.8}, "optB88-vdW against rev-vdW-DF2": {"on_each_member's_sign": {"agree": 2, "disagree": 0}, "on_each_pair's_order": {"agree": 1, "disagree": 0}, "mean_difference": 0.03, "mean_absolute_difference_as_percent_of_the_mean_size": 6.6, "mean_absolute_difference_in_changes_between_members_as_percent_of_their_mean_size": 73.7}, "RPBE against rev-vdW-DF2": {"on_each_member's_sign": {"agree": 2, "disagree": 0}, "on_each_pair's_order": {"agree": 1, "disagree": 0}, "mean_difference": 0.165, "mean_absolute_difference_as_percent_of_the_mean_size": 15.5, "mean_absolute_difference_in_changes_between_members_as_percent_of_their_mean_size": 36.8}}}, {"quantity": "the barrier, as the rise from the reactants to the highest of them, the top and the products, in eV", "methods_and_checks": ["Plane-wave PAW DFT. rev-vdW-DF2 made the structures and vibrations, from starts that learned potentials proposed, and r²SCAN+rVV10, optB88-vdW and RPBE are single points on those structures. optB88-vdW is close kin to rev-vdW-DF2, so their agreement shows little, and RPBE has no dispersion, so it binds large fragments too weakly. A star marks what is adsorbed. Each fragment is alone in its cell on a clean face, where a film that grows is crowded and rough. Energies are electronic, with no zero-point energy unless they say so. Against 15 barriers of small molecules on Ru, Rh, Ir and NiAl, derived from measurements (three are those of functionals that match molecular beams, one of them RPBE), the mean absolute error was 0.41 eV (46% of the mean size) in rev-vdW-DF2, 0.50 (55%) in r²SCAN+rVV10, 0.35 (39%) in optB88-vdW and 0.16 (18%) in RPBE. On average rev-vdW-DF2 put the 7 from the gas 0.56 eV (77%) too low, the 5 splittings on the surface 0.29 eV (31%) too low and the 3 recombinations 0.28 eV (22%) too high. In rev-vdW-DF2, 29 differences between them of over 0.2 eV (0.87 on average) were 58% off, and 86% had the right sign. So rev-vdW-DF2 missed our pass mark (0.2 eV and 25%, with differences under 50% off and 85% right in sign). RPBE met it. Trends between faces are barely tested. No measured case had a halogen, a precursor or a large ligand, or was on Mo or a silicide. In all 26 whole reactions that were checked against tabulated enthalpies (of metal halides, carbonyls and RuO₄), all four methods put the way from the gaseous precursor to the film too far uphill, by a mean 1.6 to 1.9 eV a molecule (47% to 57% of the mean size). Their spread doesn't show this error, and how it's shared among the steps is unknown."], "members": [{"member": "TaSi₂(10-12)", "note": "Ta(cyclo[CCHCHCHCH])(Cp)* has a ring that lies on the slab, and holds its Ta by only one carbon, so it's well on the way to splitting. The top moves an atom of the slab by 1.16 Å, so it doesn't simply lie on the face as that was cut.", "rev-vdW-DF2": 0.35, "r²SCAN+rVV10": 0.45, "optB88-vdW": 0.33, "RPBE": 0.55}, {"member": "ε-TaN(10-11)", "note": "Ta(cyclo[CCHCHCHCH])(Cp)* has a ring that lies on the slab, and holds its Ta by only one carbon, so it's well on the way to splitting. ", "rev-vdW-DF2": 0.57, "r²SCAN+rVV10": 0.53, "optB88-vdW": 0.55, "RPBE": 0.65}], "agreement": {"margin": 0.05, "all methods but RPBE": {"on_each_member's_sign": {"agree": 2, "disagree": 0}, "on_each_pair's_order": {"agree": 1, "disagree": 0}}, "all methods": {"on_each_member's_sign": {"agree": 2, "disagree": 0}, "on_each_pair's_order": {"agree": 1, "disagree": 0}}, "r²SCAN+rVV10 against rev-vdW-DF2": {"on_each_member's_sign": {"agree": 2, "disagree": 0}, "on_each_pair's_order": {"agree": 1, "disagree": 0}, "mean_difference": 0.03, "mean_absolute_difference_as_percent_of_the_mean_size": 15.2, "mean_absolute_difference_in_changes_between_members_as_percent_of_their_mean_size": 63.6}, "optB88-vdW against rev-vdW-DF2": {"on_each_member's_sign": {"agree": 2, "disagree": 0}, "on_each_pair's_order": {"agree": 1, "disagree": 0}, "mean_difference": -0.02, "mean_absolute_difference_as_percent_of_the_mean_size": 4.3, "mean_absolute_difference_in_changes_between_members_as_percent_of_their_mean_size": 0.0}, "RPBE against rev-vdW-DF2": {"on_each_member's_sign": {"agree": 2, "disagree": 0}, "on_each_pair's_order": {"agree": 1, "disagree": 0}, "mean_difference": 0.14, "mean_absolute_difference_as_percent_of_the_mean_size": 30.4, "mean_absolute_difference_in_changes_between_members_as_percent_of_their_mean_size": 54.5}}}]}